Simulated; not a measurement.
{"formula": "ScAl3", "space_group": "R-3m", "property": "electron–phonon coupling and superconductivity", "method": {"name": "Harmonic phonons and their coupling to the electrons by linear response in r²SCAN, without spin–orbit coupling, and then the isotropic Eliashberg equations, with an assumed μ* of 0.13, the conventional value (arXiv:cond-mat/9604124), which we take at the phonons' root mean square energy", "program": "dft", "known_error": "In our tests on 39 superconductors it gave 0.3 to 5.5 times the measured transition temperature, and typically 1.3 times, on 20 its λ was typically 1.5 times the value inferred from experiment, and a few metals that hardly superconduct, or don't, got transitions of up to 12 K."}, "notes": ["The mesh of phonons stands for a supercell 12 Å wide. The electrons' smearing of 0.4 eV, with which the phonons were calculated, can hide a weak charge-density wave. For the sums over the Fermi surface, the phonons and their coupling were interpolated onto a much denser mesh.", "A transition temperature of zero means that none was found down to 0.1 K."], "caution": "Some of these results are doubtful; see the notes after them.", "structure": {"cell": {"a": 5.84, "c": 20.875}, "sites": [["Sc", "3a", 0, 0, 0], ["Sc", "6c", 0, 0, 0.222], ["Al", "9e", 0.5, 0, 0], ["Al", "18h", 0.1576, 0.8424, 0.5555]], "relaxed_in": "r²SCAN", "starting_structure": "a calculated one from the Alexandria database"}, "values": {"electron_phonon_coupling_lambda": 0.22, "lambda_by_the_element_that_moves": {"Sc": 0.06, "Al": 0.16}, "three_lowest_branches_share_of_lambda_percent": 20, "most_strongly_coupled_share_of_the_zone_that_gives_half_of_lambda_percent": 48, "superconducting_temperature_K": 0.0, "superconducting_temperature_at_other_mu_star_K": {"0.10": 0, "0.16": 0}, "superconducting_temperature_anisotropic_K": 0.0, "sommerfeld_coefficient_with_phonon_enhancement_mJ_per_K2_per_mol_of_formula_units": 3.1, "states_of_both_spins_at_fermi_level_per_eV_per_atom": 0.27, "plasma_energy_eV": 4.2, "root_mean_square_fermi_speed_1e6_m_per_s": 0.64, "coupling_weighted_logarithmic_mean_phonon_energy_meV": 26, "coupling_weighted_root_mean_square_phonon_energy_meV": 30, "lambda_times_mean_square_phonon_energy_meV2": 200, "phonon_energy_below_which_half_of_lambda_lies_meV": 30, "highest_phonon_energy_meV": 43}, "ground_state": {"method": "r²SCAN", "program": "dft", "energy_above_hull_meV_per_atom": 26, "magnetic_order": "none"}, "notes_on_the_results": {"notes": ["The density of states is averaged over much less than 0.1 eV, and a mean over that range differs from it.", "With an eighth of the points on the mesh for the Fermi surface, λ comes out within 1%. The full mesh's density of states is within 3% of the converged one. The phonons' own mesh wasn't refined.", "The remaining notes are on the crystal's structure and ground state.", "The crystal lies 26 meV per atom above another structure of this formula, one from the Materials Project in space group Pm-3m."]}, "run_times": {"this_property": ["r²SCAN single point, 2 runs (12 atoms): 4 s (4×4×4 k-mesh) and 11 s (500 k-points) on 4 vCPUs (AMD EPYC).", "r²SCAN relaxation (12 atoms, 196 k-points, 2 steps): 7 s on 16 vCPUs (AMD EPYC).", "r²SCAN DFPT electron–phonon coupling with its ground state, Boltzmann resistivity and Eliashberg equations (12 atoms, 6×6×6 k-mesh, 2×2×2 q-mesh, 14×14×14 fine k- and q-mesh): 12 min on 60 vCPUs (Intel Xeon).", "Together these used 13 vCPU-hours."]}}